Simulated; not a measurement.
{"formula": "Li2CuCo(PO4)2", "space_group": "P2_1/m", "property": "Bader charges", "method": {"name": "r²SCAN+U (U = 2.3 eV on Co), with Bader's analysis of the density", "program": "our DFT code", "known_error": "In our tests on over 100 crystals, our DFT code's and VASP's mean charges of an element differed by 0.01 e in the median, and by about 0.3 e at most, in perchlorates, where our DFT code's match a calculation with all the electrons."}, "notes": ["Sites are numbered by element in the order of the structure's list, and are given only where an element's atoms differ by 0.05 e or more.", "A Bader charge is not an oxidation state: in a salt it's usually smaller, and in an alloy it also counts how the atoms share the space.", "Our own script averages the atoms' charges, and gives any maximum of the density on a bond between two like atoms of a non-metal or metalloid to those atoms.", "The remaining notes are on the crystal's structure and ground state.", "r²SCAN binds monovalent Cu in oxides too weakly against divalent Cu and the metal, by about 0.1 eV for each Cu atom in our test against measurement. So it makes Cu₂O unstable against CuO and Cu, though the real one is stable.", "r²SCAN+U can choose the wrong magnetic order, or give one to a crystal that really has none."], "caution": "The crystal's structure or ground state is in some doubt; see the notes after the results.", "structure": {"cell": {"a": 4.702, "b": 6.021, "c": 9.965, "beta": 92}, "sites": [["Li", "2a", 0, 0, 0], ["Li", "2d", 0.5, 0, 0.5], ["Cu", "2e", 0.0555, 0.25, 0.715], ["Co", "2e", 0.4772, 0.25, 0.2172], ["P", "2e", 0.5906, 0.25, 0.8997], ["P", "2e", 0.9253, 0.25, 0.4089], ["O", "2e", 0.2481, 0.25, 0.4063], ["O", "2e", 0.2623, 0.25, 0.8916], ["O", "2e", 0.7089, 0.25, 0.0462], ["O", "2e", 0.8134, 0.25, 0.5539], ["O", "4f", 0.2208, 0.5488, 0.6626], ["O", "4f", 0.2796, 0.5432, 0.1672]], "relaxed_in": "r²SCAN+U (U = 2.3 eV on Co)", "starting_structure": "a calculated one from the Materials Project"}, "values": {"mean_charges_e": {"Li": 0.91, "Cu": 1.31, "Co": 1.48, "P": 3.86, "O": -1.54}, "charges_of_unlike_sites_e": {"O1": -1.58, "O2": -1.53, "O3": -1.58, "O4": -1.51, "O5": -1.52, "O6": -1.55}, "mean_basin_volumes_Å3": {"Li": 3.1, "Cu": 9.4, "Co": 9.6, "P": 2.8, "O": 13.8}}, "ground_state": {"method": "r²SCAN+U", "program": "our DFT code", "energy_above_hull_meV_per_atom": 11, "magnetic_order": "antiferromagnetic"}, "notes_on_the_results": {"notes": ["The remaining notes are on the crystal's structure and ground state.", "The crystal has moments on Cu, which has no U, and in our tests on such compounds the gap in r²SCAN+U was typically a third of HSE06's."]}, "run_times": {"this_property": ["Our DFT code, r²SCAN+U single point with Bader charges (28 atoms, 140 k-points, spin-polarised): 2.4 min on 16 vCPUs (Intel Xeon)."]}}